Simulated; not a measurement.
{"formula": "La6CuAg", "space_group": "I4/mmm", "property": "orbital make-up of the electronic states", "method": {"name": "r²SCAN, with Löwdin's projections of the states", "program": "our DFT code", "known_error": "In our tests on 61 crystals, our DFT code and VASP agreed within 0.05 eV on a centre and 1 point on a share nine times in ten, but another choice of orbitals often changes a share by 10 to 60% of itself, and typically moves a centre by 0.1 eV, or by 0.3 for an early metal's d and 0.7 for a metal's p."}, "notes": ["Our DFT code projects the states on free atoms' orbitals, made orthogonal by Löwdin's method, and our own script averages over energy, so counts and shares are approximate.", "A shell's centre is the mean energy of the middle 80% of its filled states, over all its element's atoms, and its marks are the means around their 10% and 90% points. Its count includes its share of the bonds, so a formally empty shell has one too.", "Energies are from the Fermi level, and states are counted down to −12 eV, or −17 for La 5d. A shell may have gaps between its marks, so its centre is a mean and needn't be a level. Weight in a distant band can pull a mark far out, and the centre too.", "Densities of states are of both spins, and are converged to about 5%, except beside narrow peaks and in dips. Those at the Fermi level are averaged over about 0.1 eV, so beside a steep edge they take in its tail.", "The rest of the states lies in shells that aren't named, such as most elements' outer s, or in no orbital, as between the atoms. Most metals' empty p shells aren't projected on, so their neighbours' counts and shares take in part of that weight.", "The d shell of La is wide enough to take in part of the neighbours' states, so its weight in the filled states and at the Fermi level can be too high.", "The f shell of La is empty in the free atom, so its count is mixed in from other states, and its weight in the filled states and at the Fermi level depends much on the projection.", "The remaining notes are on the crystal's structure and ground state.", "r²SCAN can give a metal moments that are too large, or that the real one lacks, and can choose the wrong order."], "structure": {"cell": {"a": 5.35, "c": 18}, "sites": [["La", "4e", 0, 0, 0.2498], ["La", "8g", 0, 0.5, 0.1019], ["Cu", "2a", 0, 0, 0], ["Ag", "2b", 0, 0, 0.5]], "relaxed_in": "r²SCAN", "starting_structure": "a calculated one from the Alexandria database"}, "values": {"filled_shells": {"La 5d": {"electrons_per_atom": 2.3, "centre_eV": -1.09, "lower_mark_eV": -3.0, "upper_mark_eV": -0.2}, "La 4f": {"electrons_per_atom": 0.1, "centre_eV": -0.82, "lower_mark_eV": -3.0, "upper_mark_eV": -0.1}, "Cu 3d": {"electrons_per_atom": 9.7, "centre_eV": -2.81, "lower_mark_eV": -3.0, "upper_mark_eV": -2.5}, "Ag 4d": {"electrons_per_atom": 9.7, "centre_eV": -5.16, "lower_mark_eV": -5.2, "upper_mark_eV": -5.1}}, "states_at_the_fermi_level_per_eV_per_atom": 0.95, "mean_states_per_eV_per_atom_in_ranges_from_the_fermi_level": {"−1.5 to 0 eV": 1.14, "−0.3 to 0 eV": 0.97, "0 to 0.3 eV": 0.88, "0 to 1.5 eV": 1.35}, "shares_at_the_fermi_level_percent": {"La 5d": 73, "La 4f": 8, "Cu 3d": 1, "Ag 4d": 1, "the rest": 17}, "states_at_the_fermi_level_per_eV_per_atom_of_its_element": {"La 5d": 0.92, "La 4f": 0.11, "Cu 3d": 0.091, "Ag 4d": 0.056}}, "ground_state": {"method": "r²SCAN", "program": "our DFT code", "energy_above_hull_meV_per_atom": 10, "magnetic_order": "antiferromagnetic"}, "notes_on_the_results": {"notes": ["Within 1.5 eV of the Fermi level the density of states, per eV and atom and averaged over about 0.1 eV, is highest (2.38) at the upper end of that range. Within 1.5 eV of the Fermi level it is lowest (0.82) at the lower end of that range."]}, "run_times": {"this_property": ["Our DFT code, r²SCAN single point with density of states, 2 runs (16 atoms, 147 k-points, 576-point k-mesh for the density of states, spin-polarised): 2.4 to 2.8 min each on 16 vCPUs (AMD EPYC)."]}}